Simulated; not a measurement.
{"material": "amorphous Ta₀.₇B₀.₃O₂.₂ on 4H-SiC", "family": "amorphous insulators on GaN and silicon carbide", "design": {"channel": "4H-SiC", "host": "Ta", "guest": "B", "share": 0.3, "nitrogen": 0}, "what": "one cell of amorphous Ta₀.₇B₀.₃O₂.₂", "formula": "Ta21B9O66", "method": "Quenched from the melt with the learned potential PET-MAD, which also gave the vibrations, and relaxed with its cell in r²SCAN (our DFT code). The gap with vibrations is from one snapshot, so its difference from the gap at rest is noisy. A gap is at Γ. It passes over one filled level for every 20 anions, and up to as many empty ones that are spread over fewer than ten atoms. The optical permittivity is from r²SCAN in VASP.", "check_against_measurements": {"summary": "Barriers for holes were compared with 18 photoemission values from three groups, mostly of simple oxides on GaN. A change of insulator within one group's values was 0.63 eV off, against 1.03 eV for predicting no change, but among the metal oxides alone it was hardly better than predicting no change. Barriers for electrons failed the same check (1.6 eV off, no better than no change), and oxynitrides, the interface's own dipole and the other properties are unchecked.", "properties": {"barrier for holes": {"bar": "missed, with an error in a change of 0.63 eV, where 0.5 was allowed and predicting no change gives 1.03", "least_change_taken_as_resolved": "0.65 eV"}}, "failed": {"barrier for electrons": "an error in a change of 1.63 eV, against a bar of 0.50 and 1.60 for predicting no change"}}, "known_limit": "Against 12 measured cases on GaN and SiC, ten of this method's conduction edges were within about 0.8 eV, as often high as low. MgO's was about 3 eV too low, and that of an oxide of Al and Ti 1.5 eV too high. So a change in the barrier for electrons between insulators was no better than predicting none.", "caveats": ["By our own rule, a cell is partly crystallised if its cations' strongest Bragg peak is over half a perfect crystal's. Glassy ones have 0.15 to 0.4 of it, and some lie between.", "The hybrid's gaps of these glasses can miss those of real films by about 2 eV either way. Silica's is 9.9 eV against a measured 8.9 (Afanas'ev and Stesmans, 2000), and MgO's barriers on GaN are 2.3 eV for holes and 0.1 for electrons, against a measured 1.2 and 2.8 (Supardan and colleagues, 2019)."], "quench_ps": 13.8, "partly_crystallised": false, "density_g_cm3": 5.76, "optical_permittivity_zz": 3.483, "gap_ev": {"r2scan": 4.072, "hse06": 5.171, "dielectric_dependent_pbe0": 6.297, "dielectric_dependent_pbe0_with_vibrations": 6.101}, "cations": {"B": {"anions_around": 2.889, "median_bond_angstrom": 1.364}, "Ta": {"anions_around": 5.333, "median_bond_angstrom": 1.931}}, "largest_force_left_ev_angstrom": 0.022, "structure_from_learned_potential": {"lattice_angstrom": [[11.241, 0.0, 0.0], [0.0, 11.241, 0.0], [0.0, 0.0, 11.241]], "sites_fractional": [["O", 0.0949, 0.7074, 0.6158], ["Ta", 0.3644, 0.9723, 0.8075], ["O", 0.7331, 0.3164, 0.5342], ["O", 0.5369, 0.346, 0.6017], ["Ta", 0.8062, 0.3673, 0.0257], ["Ta", 0.5477, 0.873, 0.5742], ["O", 0.8171, 0.4519, 0.8839], ["O", 0.4035, 0.2249, 0.254], ["O", 0.4701, 0.4605, 0.1887], ["O", 0.957, 0.9058, 0.3082], ["Ta", 0.8679, 0.9038, 0.4741], ["O", 0.7383, 0.574, 0.3686], ["Ta", 0.9375, 0.6193, 0.6287], ["O", 0.3493, 0.7515, 0.6035], ["O", 0.7538, 0.8318, 0.3444], ["B", 0.0629, 0.2509, 0.0583], ["Ta", 0.1891, 0.4638, 0.7534], ["O", 0.623, 0.3899, 0.0499], ["Ta", 0.6467, 0.712, 0.3347], ["O", 0.8848, 0.1974, 0.6616], ["O", 0.2163, 0.331, 0.8601], ["B", 0.6564, 0.3432, 0.6228], ["O", 0.028, 0.5333, 0.2587], ["O", 0.9348, 0.7108, 0.7913], ["O", 0.0481, 0.1313, 0.0651], ["O", 0.043, 0.2426, 0.4741], ["O", 0.8672, 0.7456, 0.5378], ["O", 0.0661, 0.6673, 0.0249], ["O", 0.5693, 0.7272, 0.4823], ["O", 0.8214, 0.7728, 0.0191], ["B", 0.9912, 0.9088, 0.2031], ["O", 0.2351, 0.9417, 0.6875], ["O", 0.0315, 0.9066, 0.0984], ["O", 0.7989, 0.5432, 0.6923], ["O", 0.2306, 0.5647, 0.8899], ["O", 0.8672, 0.3262, 0.3487], ["O", 0.8156, 0.465, 0.1641], ["O", 0.7205, 0.0688, 0.8184], ["O", 0.9433, 0.521, 0.4882], ["Ta", 0.4771, 0.3013, 0.1269], ["B", 0.3595, 0.6428, 0.6562], ["B", 0.4767, 0.2911, 0.513], ["O", 0.3741, 0.3115, 0.998], ["O", 0.514, 0.1828, 0.4657], ["O", 0.5725, 0.1654, 0.1012], ["Ta", 0.1811, 0.8368, 0.5664], ["O", 0.0431, 0.9131, 0.5102], ["Ta", 0.3967, 0.0993, 0.3743], ["Ta", 0.9708, 0.7782, 0.9323], ["O", 0.3879, 0.821, 0.8651], ["O", 0.1913, 0.3401, 0.6294], ["O", 0.0343, 0.5012, 0.7274], ["O", 0.6128, 0.5817, 0.9139], ["O", 0.5964, 0.7936, 0.7195], ["O", 0.2163, 0.5242, 0.1659], ["Ta", 0.2022, 0.3029, 0.4717], ["B", 0.2533, 0.3102, 0.9719], ["O", 0.124, 0.856, 0.9001], ["O", 0.1783, 0.2925, 0.0649], ["O", 0.2762, 0.5545, 0.6413], ["B", 0.7683, 0.4562, 0.77], ["O", 0.8464, 0.0773, 0.4384], ["O", 0.0381, 0.1144, 0.8155], ["O", 0.2531, 0.1361, 0.4444], ["O", 0.2638, 0.7757, 0.1427], ["O", 0.4467, 0.615, 0.7361], ["B", 0.722, 0.8414, 0.0133], ["O", 0.4163, 0.6356, 0.0189], ["O", 0.4863, 0.7624, 0.2712], ["O", 0.7223, 0.9578, 0.058], ["O", 0.6895, 0.9347, 0.5343], ["O", 0.6918, 0.3686, 0.7376], ["O", 0.3528, 0.0002, 0.2337], ["Ta", 0.2302, 0.636, 0.044], ["O", 0.923, 0.949, 0.8973], ["Ta", 0.8761, 0.2263, 0.4951], ["O", 0.6198, 0.8111, 0.9588], ["Ta", 0.3427, 0.8401, 0.2755], ["O", 0.764, 0.2102, 0.9914], ["O", 0.8785, 0.9513, 0.6474], ["O", 0.2379, 0.8153, 0.4017], ["O", 0.4956, 0.0453, 0.9039], ["Ta", 0.8777, 0.4863, 0.3268], ["Ta", 0.8792, 0.0613, 0.7629], ["Ta", 0.5266, 0.7138, 0.8481], ["Ta", 0.6455, 0.0792, 0.9725], ["O", 0.2529, 0.0579, 0.9089], ["B", 0.1403, 0.4895, 0.2581], ["O", 0.6492, 0.6544, 0.1659], ["O", 0.4646, 0.9907, 0.6731], ["O", 0.3721, 0.3369, 0.4744], ["O", 0.9704, 0.3271, 0.0479], ["Ta", 0.0912, 0.0199, 0.9411], ["O", 0.1791, 0.414, 0.3453], ["Ta", 0.5573, 0.5573, 0.0739], ["O", 0.4447, 0.9451, 0.4339]]}, "structure_after_r2scan": {"lattice_angstrom": [[11.107, -0.121, -0.194], [-0.121, 11.71, 0.032], [-0.194, 0.032, 10.983]], "sites_fractional": [["O", 0.0948, 0.7186, 0.6184], ["Ta", 0.3648, 0.963, 0.8124], ["O", 0.7246, 0.3027, 0.535], ["O", 0.5329, 0.3224, 0.6177], ["Ta", 0.8087, 0.3641, 0.03], ["Ta", 0.5381, 0.866, 0.5801], ["O", 0.8266, 0.4527, 0.8902], ["O", 0.4077, 0.2142, 0.2544], ["O", 0.4614, 0.4408, 0.1781], ["O", 0.9331, 0.9293, 0.3028], ["Ta", 0.8557, 0.907, 0.4746], ["O", 0.7356, 0.5701, 0.3783], ["Ta", 0.9345, 0.6313, 0.6357], ["O", 0.3598, 0.7644, 0.6023], ["O", 0.7471, 0.823, 0.345], ["B", 0.0721, 0.2642, 0.0411], ["Ta", 0.1972, 0.481, 0.73], ["O", 0.6207, 0.3807, 0.043], ["Ta", 0.6418, 0.7028, 0.346], ["O", 0.8868, 0.1969, 0.6656], ["O", 0.2777, 0.3538, 0.8114], ["B", 0.6554, 0.3315, 0.6283], ["O", 0.0291, 0.5306, 0.2638], ["O", 0.9328, 0.726, 0.7959], ["O", 0.0868, 0.1521, 0.0717], ["O", 0.0377, 0.2153, 0.4689], ["O", 0.8643, 0.7563, 0.5452], ["O", 0.0691, 0.675, 0.0243], ["O", 0.5701, 0.7208, 0.4961], ["O", 0.8346, 0.7894, 0.0345], ["B", 0.992, 0.9324, 0.2091], ["O", 0.2336, 0.9397, 0.6861], ["O", 0.054, 0.9304, 0.1147], ["O", 0.7988, 0.5484, 0.698], ["O", 0.2282, 0.569, 0.8809], ["O", 0.8703, 0.3366, 0.3654], ["O", 0.8092, 0.4615, 0.1684], ["O", 0.7215, 0.0682, 0.8197], ["O", 0.9463, 0.5411, 0.4918], ["Ta", 0.4765, 0.2883, 0.1208], ["B", 0.3635, 0.6566, 0.6505], ["B", 0.4673, 0.2671, 0.5288], ["O", 0.3648, 0.2789, 0.9928], ["O", 0.502, 0.1646, 0.4807], ["O", 0.5817, 0.1638, 0.1075], ["Ta", 0.1757, 0.8421, 0.5592], ["O", 0.0366, 0.914, 0.5049], ["Ta", 0.3896, 0.0892, 0.3696], ["Ta", 0.9788, 0.791, 0.9385], ["O", 0.3872, 0.818, 0.876], ["O", 0.161, 0.371, 0.5967], ["O", 0.0381, 0.5195, 0.7278], ["O", 0.6161, 0.5828, 0.9173], ["O", 0.5955, 0.7955, 0.7332], ["O", 0.2099, 0.5154, 0.1576], ["Ta", 0.19, 0.2911, 0.4583], ["B", 0.2648, 0.3156, 0.9258], ["O", 0.1294, 0.8699, 0.9089], ["O", 0.1568, 0.3253, 0.9793], ["O", 0.2777, 0.574, 0.6175], ["B", 0.7746, 0.459, 0.773], ["O", 0.8255, 0.0759, 0.4395], ["O", 0.0416, 0.124, 0.8264], ["O", 0.2449, 0.1252, 0.4305], ["O", 0.2705, 0.7638, 0.1381], ["O", 0.4422, 0.6236, 0.7411], ["B", 0.7298, 0.8477, 0.0275], ["O", 0.4191, 0.626, 0.0202], ["O", 0.485, 0.7583, 0.2772], ["O", 0.728, 0.962, 0.0645], ["O", 0.683, 0.9248, 0.5366], ["O", 0.7013, 0.3703, 0.7384], ["O", 0.3508, 0.9903, 0.225], ["Ta", 0.2314, 0.6298, 0.0407], ["O", 0.9304, 0.9599, 0.9072], ["Ta", 0.8681, 0.2177, 0.4961], ["O", 0.625, 0.8046, 0.9799], ["Ta", 0.3434, 0.8375, 0.2749], ["O", 0.7684, 0.2125, 0.9888], ["O", 0.8805, 0.9596, 0.6496], ["O", 0.2278, 0.8123, 0.3928], ["O", 0.5005, 0.036, 0.911], ["Ta", 0.8763, 0.4895, 0.3355], ["Ta", 0.881, 0.0639, 0.7684], ["Ta", 0.5277, 0.7154, 0.8622], ["Ta", 0.6514, 0.0799, 0.9782], ["O", 0.2618, 0.0589, 0.9054], ["B", 0.1336, 0.4776, 0.2481], ["O", 0.64, 0.6377, 0.1764], ["O", 0.4658, 0.983, 0.6786], ["O", 0.3611, 0.3133, 0.4894], ["O", 0.9714, 0.3227, 0.0685], ["Ta", 0.1009, 0.0309, 0.9519], ["O", 0.1688, 0.3857, 0.3196], ["Ta", 0.558, 0.5414, 0.0737], ["O", 0.4359, 0.9365, 0.4341]]}, "run_times": ["r²SCAN and HSE06 on the channel's crystal in our DFT code (8 atoms): 8 s on 16 vCPUs (Intel Xeon).", "melt, quench and vibrations of the glass with PET-MAD, 6 runs (96 atoms): 1,229 to 2,830 s each on 4 vCPUs (AMD EPYC, Intel Xeon).", "r²SCAN relaxation of the glass in our DFT code, 6 runs (96 atoms): 150 to 1,438 s each on 16 vCPUs (AMD EPYC, Intel Xeon).", "levels of the glass in our DFT code, once with HSE06 and twice with dielectric-dependent PBE0, 6 runs (96 atoms): 156 to 413 s each on 16 vCPUs (AMD EPYC, Intel Xeon).", "melt and quench of the insulator on the channel with PET-MAD, 10 runs (276 atoms): 571 to 1,566 s each on 16 vCPUs (AMD EPYC, Intel Xeon).", "r²SCAN relaxation of the stack in our DFT code, 10 runs (372 atoms): 154 to 785 s each on 16 vCPUs (AMD EPYC, Intel Xeon)."]}